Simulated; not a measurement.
{"formula": "K3PrDy2S6", "space_group": "C2/m", "property": "Bader charges", "method": {"name": "r²SCAN+rVV10, with Bader's analysis of the density", "program": "our DFT code", "known_error": "In our tests on ten compounds of lanthanides with 4f in the core, our DFT code's charge on the lanthanide was 0.03 to 0.08 e higher than VASP's, and no other element's differed by more."}, "notes": ["A Bader charge is not an oxidation state: in a salt it's usually smaller, and in an alloy it also counts how the atoms share the space.", "Our own script averages the atoms' charges, and gives any maximum of the density on a bond between two like atoms of a non-metal or metalloid to those atoms.", "The remaining notes are on the crystal's structure and ground state.", "Pr and Dy are calculated as trivalent, with their 4f electrons held in the core, so those moments and levels are left out. Their PAW files are pslibrary's, regenerated with an added f projector that was set by agreement with VASP.", "The gap in r²SCAN+rVV10 is usually too narrow, but the 4f levels that are left out, above all Pr's and Tb's, can really lie inside a wide gap, and make the real one narrower still."], "structure": {"cell": {"a": 7.067, "b": 12.242, "c": 7.65, "beta": 107.96}, "sites": [["K", "2a", 0, 0, 0], ["K", "4g", 0, 0.335, 0], ["Pr", "2d", 0, 0.5, 0.5], ["Dy", "4h", 0, 0.1669, 0.5], ["S", "4i", 0.2246, 0, 0.7065], ["S", "8j", 0.2411, 0.3279, 0.7068]], "relaxed_in": "r²SCAN+rVV10", "starting_structure": "a calculated one from the Alexandria database"}, "values": {"mean_charges_e": {"K": 0.8, "Pr": 1.97, "Dy": 1.97, "S": -1.39}, "mean_basin_volumes_Å3": {"K": 20.8, "Pr": 19.7, "Dy": 15.9, "S": 33.5}}, "ground_state": {"method": "r²SCAN+rVV10", "program": "our DFT code", "energy_above_hull_meV_per_atom": 5, "magnetic_order_without_4f_moments": "none"}, "run_times": {"this_property": ["Our DFT code, r²SCAN+rVV10 single point with Bader charges (12 atoms, 135 k-points): 16 s on 16 vCPUs (Intel Xeon)."]}}